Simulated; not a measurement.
{"formula": "AgCuPu2O8", "space_group": "P-1", "property": "Bader charges", "method": {"name": "r²SCAN+U (U = 1 eV on Pu), with Bader's analysis of the density", "program": "our DFT code", "known_error": "In our tests on over 100 crystals, our DFT code's and VASP's mean charges of an element differed by 0.01 e in the median, and by about 0.3 e at most, in perchlorates, where our DFT code's match a calculation with all the electrons."}, "notes": ["Sites are numbered by element in the order of the structure's list, and are given only where an element's atoms differ by 0.05 e or more.", "A Bader charge is not an oxidation state: in a salt it's usually smaller, and in an alloy it also counts how the atoms share the space.", "Our own script averages the atoms' charges, and gives any maximum of the density on a bond between two like atoms of a non-metal or metalloid to those atoms.", "The values leave out spin–orbit coupling.", "The remaining notes are on the crystal's structure and ground state.", "r²SCAN binds monovalent Cu in oxides too weakly against divalent Cu and the metal, by about 0.1 eV for each Cu atom in our test against measurement. So it makes Cu₂O unstable against CuO and Cu, though the real one is stable.", "An order of f orbitals can distort a crystal far more here than it really does.", "r²SCAN+U can choose the wrong magnetic order, or give one to a crystal that really has none."], "caution": "The crystal's structure or ground state is in some doubt; see the notes after the results.", "values": {"mean_charges_e": {"Ag": 1.13, "Cu": 1.29, "Pu": 2.7, "O": -0.98}, "charges_of_unlike_sites_e": {"O1": -0.93, "O2": -0.89, "O3": -1.07, "O4": -1.02}, "mean_basin_volumes_Å3": {"Ag": 14.7, "Cu": 9.7, "Pu": 14.4, "O": 12.8}}, "structure": {"cell": {"a": 4.66, "b": 4.706, "c": 7.112, "alpha": 86.08, "beta": 86.29, "gamma": 88.01}, "sites": [["Ag", "1a", 0, 0, 0], ["Cu", "1b", 0, 0, 0.5], ["Pu", "2i", 0.4956, 0.494, 0.2553], ["O", "2i", 0.2, 0.2271, 0.2867], ["O", "2i", 0.2097, 0.243, 0.7629], ["O", "2i", 0.3111, 0.7231, 0.4971], ["O", "2i", 0.3342, 0.713, 0.9976]], "relaxed_in": "r²SCAN+U (U = 1 eV on Pu)", "starting_structure": "a calculated one from the Alexandria database"}, "ground_state": {"method": "r²SCAN+U", "program": "our DFT code", "energy_above_hull_meV_per_atom": 157, "magnetic_order": "antiferromagnetic"}, "notes_on_the_results": {"notes": ["The remaining notes are on the crystal's structure and ground state.", "The crystal's relaxation began in space group Cmmm with 12 atoms in the primitive cell, and didn't keep that symmetry.", "The ground state's moments on plutonium are the spins alone, without the orbital moments that spin–orbit coupling brings. The real moments on plutonium, and their order, may be quite different, or they may vanish.", "The crystal has moments on Ag and Cu, which have no U, and in our tests on such compounds so narrow a gap in r²SCAN+U was typically a seventh of HSE06's."]}, "run_times": {"this_property": ["Our DFT code, r²SCAN+U single point with Bader charges (24 atoms, 320 k-points, spin-polarised): 3.0 min on 16 vCPUs (Intel Xeon)."]}}